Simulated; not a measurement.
{"formula": "CoOF3", "space_group": "C2/m", "property": "effective masses", "method": {"name": "r²SCAN+U+rVV10 without spin–orbit coupling or phonons, as the bare bands' conductivity masses, averaged over each edge's carriers at 300 K", "program": "The DFT code and BoltzTraP2 26.3.1"}, "notes": ["The layers lie in the ab plane.", "A carrier's mass is the harmonic mean over directions.", "The distance to the next band is the least at one k-point, among the states within 0.1 eV of the edge.", "The moments are held in their order, which a real crystal may have lost at 300 K. Another order, even of nearly the same energy, can halve or double a heavy mass.", "Values are capped at 50 mₑ. A heavier mass is only rough, and the interpolation's noise can make it far too light.", "These masses can depend strongly on the U, and with the same U two codes differed by a quarter in one of our tests. Real carriers in such a crystal may hop as small polarons, which are left out.", "The remaining notes are on the crystal's structure and ground state.", "A non-collinear magnetic order, of which none was calculated, may be lower.", "In our tests on five chlorides and bromides, the gap in r²SCAN with a U was up to 1.5 eV too narrow. We have tested no fluoride, whose gap may be several eV too narrow.", "r²SCAN+U+rVV10 can choose the wrong magnetic order, or give one to a crystal that really has none."], "caution": "Some of these results are doubtful; see the notes after them.", "structure": {"cell": {"a": 9.242, "b": 5.518, "c": 4.82, "beta": 108.19}, "sites": [["Co", "4i", 0.1682, 0, 0.493], ["O", "4i", 0.4507, 0, 0.3834], ["F", "4i", 0.0485, 0, 0.7512], ["F", "8j", 0.1911, 0.2647, 0.2537]], "relaxed_in": "r²SCAN+U+rVV10 (U = 2.3 eV on Co)", "starting_structure": "a calculated one from the Alexandria database"}, "values": {"electron_mass_mₑ": "over 50", "electron_masses_by_direction_mₑ": {"along b": 38, "at 11° from a": "over 50", "at 11° from the normal to the ab plane": "over 50"}, "electron_mass_within_layers_mₑ": "over 50", "electron_density_of_states_mass_mₑ": 31, "effective_density_of_conduction_states_at_300_K_per_cm3": 4.3e+21, "distance_to_the_next_conduction_band_of_its_spin_eV": 0.05, "hole_mass_mₑ": 14, "hole_masses_by_direction_mₑ": {"along b": 4.7, "at 2° from a": "over 50", "at 2° from the normal to the ab plane": "over 50"}, "hole_mass_within_layers_mₑ": 9.3, "hole_density_of_states_mass_mₑ": 18, "effective_density_of_valence_states_at_300_K_per_cm3": 2e+21, "distance_to_the_next_valence_band_of_its_spin_eV": 0.02}, "ground_state": {"method": "r²SCAN+U+rVV10", "program": "dft", "energy_above_hull_meV_per_atom": 138, "magnetic_order": "antiferromagnetic", "kind_of_order_is_decided_in_this_method": false}, "notes_on_the_results": {"notes": ["Electrons: 37.5 mₑ along b, 740 at 11° from a and 1400 at 11° from the normal to the ab plane, with a harmonic mean of 100. Within the layers the mass runs from 37.5 mₑ along b to 750 along a, with a harmonic mean of 71, or 42.9 with the heavier counted as 50. Their density-of-states mass, with all bands and valleys, is 30.7 mₑ. At the edge's own wavevector, the next band of its spin lies 0.15 eV higher. Among the states within 0.1 eV of the edge, that vertical distance falls to about 0.05 eV.", "Holes: 4.71 mₑ along b, 410 at 2° from a and over 3000 at 2° from the normal to the ab plane, with a harmonic mean of 13.9. Within the layers the mass runs from 4.71 mₑ along b to 410 along a, with a harmonic mean of 9.31, or 8.60 with the heavier counted as 50. Their density-of-states mass, with all bands and valleys, is 18.3 mₑ. At the edge's own wavevector, the next band of its spin lies 0.16 eV lower. Among the states within 0.1 eV of the edge, that vertical distance falls to about 0.02 eV.", "The gap of these bands, 1.15 eV, is well under HSE06's, 2.78, but HSE06 can overstate the gaps of such compounds, so either may be the nearer.", "The magnetic cell is twice as large as the crystal's primitive cell. That folds the bands, so the next band can be the same one, brought from another wavevector.", "The remaining notes are on the crystal's structure and ground state.", "The crystal holds O₂ or O₃ units that are hardly reduced. They gain from oxygen's fitted energy without having reacted, so it looks more stable than it is."], "on_the_method": {"known_error": "We have no test on magnets or on bands as narrow as its electrons' and holes', whose masses depend strongly on the functional and the U, and whose real carriers often hop as small polarons."}}, "run_times": {"this_property": ["r²SCAN+U+rVV10 single point with band energies, 5 runs (20 atoms, 168 k-points, spin-polarised): from 11 s (bands at 1 k-point) to 51 s (bands at 320 k-points) on 16 vCPUs (AMD EPYC), summing to 2.8 min.", "BoltzTraP2, band interpolation and Boltzmann transport (20 atoms, 12 bands, 186 irreducible k-points): 6 s on 4 vCPUs (AMD EPYC).", "Together these used 44 vCPU-minutes."]}}